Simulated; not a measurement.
{"formula": "TlPbI3", "space_group": "Cmcm", "property": "Bader charges", "method": {"name": "r²SCAN+rVV10, with Bader's analysis of the density", "program": "our DFT code", "known_error": "In our tests on over 100 crystals, our DFT code's and VASP's mean charges of an element differed by 0.01 e in the median, and by about 0.3 e at most, in perchlorates, where our DFT code's match a calculation with all the electrons."}, "notes": ["A Bader charge is not an oxidation state: in a salt it's usually smaller, and in an alloy it also counts how the atoms share the space.", "Our own script averages the atoms' charges, and gives any maximum of the density on a bond between two like atoms of a non-metal or metalloid to those atoms.", "The values leave out spin–orbit coupling.", "The remaining notes are on the crystal's structure and ground state.", "Without spin–orbit coupling, the gap in r²SCAN+rVV10 of a halide of Tl or Pb is typically about 10% too narrow.", "With spin–orbit coupling a gap in r²SCAN+rVV10 is usually too narrow, so it needn't be nearer the real one than the gap without."], "structure": {"cell": {"a": 4.617, "b": 14.915, "c": 11.796}, "sites": [["Tl", "4c", 0, 0.2473, 0.25], ["Pb", "4a", 0, 0, 0], ["I", "4c", 0, 0.919, 0.25], ["I", "8f", 0, 0.356, 0.5583]], "relaxed_in": "r²SCAN+rVV10", "starting_structure": "a measured one from the Crystallography Open Database"}, "values": {"mean_charges_e": {"Tl": 0.63, "Pb": 1.01, "I": -0.55}, "mean_basin_volumes_Å3": {"Tl": 32.6, "Pb": 26.6, "I": 48.0}}, "ground_state": {"method": "r²SCAN+rVV10", "program": "our DFT code", "energy_above_hull_meV_per_atom": 0, "magnetic_order": "none"}, "notes_on_the_results": {"notes": ["The remaining notes are on the crystal's structure and ground state.", "An estimate puts this formula's other structure higher. It rests on a stored DFT result in our DFT code's r²SCAN, shifted by a fit to the scale of our DFT code's r²SCAN+rVV10. Only the shift depends on a structure that a learned potential relaxed."]}, "run_times": {"this_property": ["Our DFT code, r²SCAN+rVV10 single point with Bader charges (10 atoms, 96 k-points): 40 s on 4 vCPUs (AMD EPYC)."]}}